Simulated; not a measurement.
{"formula": "MnSe2", "space_group": "Pa-3", "property": "relaxed structure and ground state", "method": {"name": "BLYP", "program": "dft", "in_general": "The crystal is relaxed with density functional theory in a plane-wave PAW code, using BLYP, a GGA functional, with spin. DFT starts from a learned potential's guess (PET-MAD or PET-OMat) where that lies near the starting structure, and from the starting structure too where the guess goes far. A few collinear magnetic orders are tried wherever a moment survives, and the relaxation keeps the starting symmetry unless such an order lowers it. All this is at 0 K, for perfectly ordered crystals, without zero-point energy, spin–orbit coupling, a Hubbard U or long-range dispersion forces."}, "structure": {"cell": {"a": 6.526}, "sites": [["Mn", "4a", 0, 0, 0], ["Se", "8c", 0.3912, 0.3912, 0.3912]], "relaxed_in": "BLYP", "starting_structure": "a measured one from the Crystallography Open Database", "before_relaxation": {"space_group": "Pa-3", "cell": {"a": 6.417}, "sites": [["Mn", "4a", 0, 0, 0], ["Se", "8c", 0.393, 0.393, 0.393]]}}, "values": {"volume_Å3_per_atom": 23.16, "density_g_per_cm3": 5.09, "formation_energy_eV_per_atom": -0.28, "band_gap_eV": 0.25, "least_direct_gap_eV": 0.5, "magnetic_order": "antiferromagnetic", "net_spin_moment_μB_per_formula_unit": 0.0, "largest_atomic_spin_moment_μB": 4.13}, "measured": ["Measured at an unlisted temperature: a = 6.417 Å (Elliott, Journal of the American Chemical Society, 1937; COD 1010097). Cells that old were often given in kX units, and so may be 0.2% too short. The relaxed volume is 5.2% larger. In the measured cell, the relaxed fractional coordinates put every atom within 0.02 Å of its measured place."], "notes_on_the_results": {"notes": ["Relaxed MnSe₂: space group Pa-3, 12 atoms in the primitive cell, 23.16 Å³ per atom, 5.09 g/cm³", "Neighbours: Mn has 6 Se at 2.74 Å [MnSe₆ octahedron, angles 86 to 94°]. Se has 1 Se at 2.46 Å and 3 Mn at 2.74 Å.", "DFT ends in this structure both from the starting structure and from a learned potential's guess.", "Formation energy: −0.280 eV per atom, from α-Mn (space group I-43m, taken as ferrimagnetic, unlike the real metal) and trigonal Se (space group P3_121).", "Magnetism: antiferromagnetic, with no net moment. Spins are opposed in 2/3 of the Mn–Mn pairs at 4.61 Å and in 1/3 at 6.53 Å. The moments within atomic spheres, whose radii are about 0.4 of each atom's shortest bond and so grow with it, are Mn ±4.13 μB.", "This is the lowest state found from 19 collinear starts. On one structure close to the final one, rougher runs with fewer k-points give the states these energies in meV per Mn, by the share of Mn–Mn pairs that are opposed: this order (2/3 at 4.61 Å and 1/3 at 6.53 Å), −165; 2/3 at 4.61 Å and none at 6.53 Å, −160; half at 4.61 Å and all at 6.53 Å, −139; 1/3 at 4.61 Å and 1/3 at 6.53 Å, −98; parallel, 0. With each relaxed and with the full k-points, this state lies 84 meV per Mn below parallel spins.", "This order shifts atoms by up to 0.03 Å, which is averaged out in the structure above. Before that averaging, Mn has 6 Se at 2.71 to 2.78 Å.", "Band gap (BLYP): 0.25 eV, indirect. The least direct gap is 0.50 eV. That is in the zone of the magnetic cell, which is twice as large as the crystal's primitive cell and folds its bands."]}, "run_times": {"this_calculation": ["BLYP single point, 30 runs: from 5 s (12 atoms, 128 k-points, light settings) to 45 s (24 atoms, 64 k-points, spin-polarised, light settings) on 4 vCPUs (AMD EPYC), summing to 6.1 min.", "BLYP single point, 19 runs (spin-polarised): from 7 s (24 atoms, 4×4×4 k-mesh, light settings) to 43 s (24 atoms, 216 k-points) on 16 vCPUs, summing to 5.2 min.", "BLYP relaxation, 13 runs (spin-polarised): from 6 s (12 atoms, 128 k-points, 4 steps) to 1.7 min (24 atoms, 100 k-points, 14 steps) on 16 vCPUs, summing to 5.8 min.", "BLYP relaxation (12 atoms, 54 k-points, spin-polarised, 7 steps): 13 s on 4 vCPUs (AMD EPYC).", "BLYP single point with band energies, 3 runs (24 atoms, 216 k-points, spin-polarised): from 56 s (bands at 18 k-points) to 1.9 min (bands at 76 k-points) on 16 vCPUs (AMD EPYC), summing to 4.0 min.", "Together these used 4.4 vCPU-hours."]}}